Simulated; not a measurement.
{"material": "amorphous Fe₆₅Co₁₈Nb₁₇", "nominal_atomic_percent": {"Co": 18.0, "Fe": 65.0, "Nb": 17.0}, "how_its_cells_were_made": "The learned potential PET-OMat-S 1.0 cooled 4 melts of about 100 atoms (starting temperature 1700 to 1900 K) at 14 to 42 K/ps, with its pressure corrected to DFT's, to 45% of their starting temperature, and then to 300 K in a few ps. VASP, in r²SCAN at one k-point, with collinear spin from a ferromagnetic start, then relaxed each glass's atoms and volume at 0 K. So fast a quench leaves more disorder than a real glass has, and the composition may really crystallise or unmix.", "cell": "Number 4 of 4. One cell's values scatter about the glass's.", "atoms_in_the_cell": {"Co": 19, "Fe": 66, "Nb": 17}, "structure": {"method": "A learned potential's quench, relaxed in r²SCAN by VASP.", "cubic_cell_side_angstrom": 10.927, "positions_angstrom": {"Co": [[0.74, 3.4, 7.33], [0.4, 8.52, 5.32], [9.99, 7.64, 7.62], [5.49, 1.94, 8.46], [4.09, 2.36, 1.19], [0.56, 6.05, 6.58], [9.61, 0.27, 10.33], [4.72, 3.96, 7.89], [3.22, 0.33, 5.49], [1.37, 6.26, 10.82], [6.49, 4.32, 6.42], [7.11, 5.43, 2.31], [7.42, 3.42, 8.62], [4.56, 5.88, 6.63], [6.92, 9.43, 4.69], [1.09, 10.8, 4.74], [7.8, 2.43, 6.43], [0.01, 5.65, 8.84], [7.42, 0.61, 8.37]], "Fe": [[7.23, 8.09, 9.28], [2.93, 4.6, 0.65], [3.91, 5.53, 9.63], [2.86, 8.79, 4.32], [6.33, 5.49, 8.68], [2.78, 0.36, 0.16], [1.76, 2.43, 1.23], [0.56, 0.19, 1.24], [4.3, 9.58, 6.71], [10.29, 2.44, 0.55], [2.46, 4.07, 3.21], [6.88, 0.74, 3.56], [0.86, 1.6, 9.75], [7.55, 4.54, 0.08], [9.62, 3.66, 9.52], [0.99, 4.0, 10.22], [0.94, 9.13, 2.77], [8.18, 4.79, 4.66], [4.4, 3.93, 5.13], [3.6, 7.44, 0.07], [8.55, 6.12, 9.27], [5.22, 0.04, 1.77], [8.31, 0.16, 6.1], [10.58, 10.3, 6.64], [8.69, 2.12, 4.29], [5.52, 8.96, 0.18], [6.42, 2.54, 1.8], [10.18, 7.84, 10.06], [3.4, 9.48, 9.69], [5.83, 6.36, 0.02], [1.37, 1.06, 7.17], [1.87, 2.28, 4.87], [8.86, 9.67, 8.35], [2.26, 4.7, 5.66], [5.13, 0.9, 10.49], [3.63, 6.22, 4.21], [5.96, 5.71, 4.48], [9.48, 5.87, 2.86], [9.66, 8.2, 3.32], [6.52, 3.2, 4.19], [5.14, 7.84, 5.4], [2.48, 0.37, 2.87], [2.55, 6.76, 2.06], [4.79, 10.15, 4.0], [2.65, 7.21, 6.25], [3.26, 9.32, 1.68], [7.61, 7.28, 3.87], [10.91, 7.22, 1.49], [3.28, 2.5, 6.8], [8.93, 8.8, 5.77], [0.12, 1.95, 3.03], [9.62, 6.59, 5.26], [9.76, 9.47, 1.15], [5.41, 3.67, 10.46], [0.55, 4.56, 1.86], [9.9, 5.37, 0.27], [1.98, 9.56, 6.9], [2.3, 4.95, 8.06], [8.61, 0.79, 1.75], [7.6, 10.08, 10.72], [1.4, 8.73, 0.29], [7.36, 9.58, 2.29], [3.46, 0.43, 8.24], [5.66, 10.19, 8.89], [6.74, 9.3, 7.04], [10.5, 1.69, 5.69]], "Nb": [[4.8, 7.66, 8.45], [5.28, 7.81, 2.6], [3.11, 2.68, 9.6], [4.37, 1.92, 3.6], [9.7, 1.57, 8.1], [7.32, 6.85, 6.66], [9.27, 4.59, 7.08], [10.76, 4.03, 4.64], [1.0, 6.55, 3.93], [5.68, 0.96, 6.16], [9.6, 10.61, 3.85], [4.82, 4.75, 2.26], [1.79, 7.52, 8.72], [7.62, 1.92, 10.58], [0.64, 10.11, 9.14], [8.09, 7.42, 0.96], [8.85, 3.5, 2.25]]}}, "density": {"method": "The volume that VASP's r²SCAN gave after the learned potential's quench.", "known_error": "Against 31 measured amorphous metals it was 3% high on average, and its root-mean-square error in a change was 9%.", "g_per_cm3": 8.13}}